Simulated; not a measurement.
{"formula": "Sr2(OH)2IBr", "space_group": "Cm", "property": "spin–orbit splittings at the band edges", "method": {"name": "r²SCAN with spin–orbit coupling", "program": "dft", "known_error": "In our tests on 11 semiconductors with no atom heavier than tellurium, r²SCAN's split-off energies were typically 5% under the measured ones (in Carrier and Wei, arXiv:cond-mat/0403409), while its gaps are usually too narrow, and its spin splittings have had only one test against measurement (Sakano et al., arXiv:1205.3005)."}, "notes": ["The bands, and so the gap, were made self-consistent with spin–orbit coupling, with no atom moved.", "Coordinates of k are in the reciprocal axes of the conventional cell.", "The remaining notes are on the crystal's structure and ground state.", "The gap in r²SCAN is typically 20 to 30% too narrow, by our tests.", "With spin–orbit coupling a gap in r²SCAN is usually too narrow, so it needn't be nearer the real one than the gap without."], "values": {"r²SCAN_gap_without_the_coupling_eV": 4.62, "r²SCAN_gap_with_the_coupling_eV": 4.47, "valence_top_at": "near k = (0.17, 0, −0.08)", "conduction_bottom_at": "Γ", "valence_spin_splitting_meV": 9, "valence_spin_splitting_coefficient_α_eV_Å": 0.12, "conduction_spin_splitting_meV": 0, "conduction_spin_splitting_coefficient_α_eV_Å": "under 0.05"}, "structure": {"cell": {"a": 11.812, "b": 4.355, "c": 7.389, "beta": 107.99}, "sites": [["Sr", "2a", 0, 0, 0], ["Sr", "2a", 0.4073, 0, 0.5523], ["O", "2a", 0.5444, 0, 0.8788], ["O", "2a", 0.8588, 0, 0.6688], ["H", "2a", 0.6285, 0, 0.8941], ["H", "2a", 0.7747, 0, 0.654], ["I", "2a", 0.2994, 0, 0.0768], ["Br", "2a", 0.0927, 0, 0.4574]], "relaxed_in": "r²SCAN", "starting_structure": "a calculated one from the Open Quantum Materials Database"}, "ground_state": {"method": "r²SCAN", "program": "dft", "energy_above_hull_meV_per_atom": 10, "magnetic_order": "none"}, "notes_on_the_results": {"notes": ["Without the coupling, neither edge is a threefold level that lies clear of the other bands, so no split-off energy is given.", "Spins at the valence edge: the band's two branches lie 9.0 meV apart. The edge lies 0.100 Å⁻¹ from Γ, where time reversal makes them meet, and 1.1 meV higher than the band there. Near Γ they part by 2αk, with a linear coefficient α of 0.12 eV Å along [0 1 0], 0.06 roughly along [1 0 0], and next to nothing at right angles to both. The edge was found in a direction in which α is under 0.05 eV Å. The spins mix Rashba's pattern with Dresselhaus's. Their component along any one axis makes up at most 86% of their squared length, with each direction of k weighted by its splitting squared. But the spin–orbit field that splits the branches keeps less to one axis than the spins do, since they follow it more fully along some axes than along others. The field's share, which is the largest α² over the sum of α² along α's three principal axes, is 80%, and counts as the overall share. Rashba's pattern makes up 68% of the spins' squared length, with the same weights.", "Spins at the conduction edge: the band's two branches lie within 1 meV of each other. Near Γ they have no splitting that is linear in k, or one with a coefficient under 0.05 eV Å. The fit gives about 0.014, which is too small to be resolved here."]}, "run_times": {"this_property": ["r²SCAN+SOC single point with band energies (8 atoms, 60 k-points, with a search for the band edges over many further k-points): 61 s on 16 vCPUs (Intel Xeon)."]}}